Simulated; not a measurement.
{"formula": "VO(TeO3)", "space_group": "P2_1/c", "property": "surface energy and band edges", "of": {"face": "(0 1 0)", "termination": "O, with V at 0.81 Å, Te at 0.95 Å and O at 1.54 Å beneath it as cut"}, "method": {"name": "r²SCAN+U (U = 1 eV on V) on a slab, with HSE06 for the band edges that are marked so", "program": "dft", "known_error": "Magnets with a gap are untested, and on ten faces of other crystals ionisation energies were on average 0.8 eV too low in r²SCAN and 0.4 eV off in HSE06, and up to 1.7 and 1.1 too low. No slab in those tests had a U."}, "notes": ["The slab was started in the crystal's magnetic order, and no other was tried at the face.", "The band edges are the crystal's own, and leave out the face's states in the gap.", "The moments are sizes, for each element's outermost atoms, however deep those lie. Each is within a sphere whose radius is about 0.4 of its atom's shortest bond, so a change in that bond at the face changes the value by that alone.", "The cut isn't flat, but goes round some atoms.", "The cut breaks 6.4 V–O (2.04 to 2.07 Å) and 3.2 Te–O (1.92 Å) bonds per nm², for the two new faces together.", "The slab is bare and stoichiometric. A learned potential (PET-OMat) chose its cut and starting positions, from which r²SCAN+U relaxed it, with its middle held. A reconstruction may have been missed.", "The values leave out spin–orbit coupling.", "The remaining notes are on the crystal's structure and ground state.", "r²SCAN+U can choose the wrong magnetic order, or give one to a crystal that really has none.", "A U can give moments to a compound with one d electron that really has none, as it does the metal SrVO₃, and VO₂, whose ions really pair."], "caution": "Some of these results are doubtful; see the notes after them.", "structure": {"cell": {"a": 5.114, "b": 4.944, "c": 12.675, "beta": 106}, "sites": [["V", "4e", 0.1182, 0.2237, 0.067], ["Te", "4e", 0.3223, 0.195, 0.3341], ["O", "4e", 0.0723, 0.0769, 0.2019], ["O", "4e", 0.126, 0.0491, 0.4304], ["O", "4e", 0.2391, 0.548, 0.5142], ["O", "4e", 0.4456, 0.1121, 0.6597]], "relaxed_in": "r²SCAN+U (U = 1 eV on V)", "starting_structure": "a calculated one from the Materials Project", "slab": {"atoms": 120, "thickness_A": 24.7, "surface_cell": {"a": 5.11, "b": 12.29, "gamma": 82.4}}}, "values": {"surface_energy_J_per_m2": 0.78, "ionisation_energy_eV": 6.56, "electron_affinity_eV": 5.24, "ionisation_energy_hse06_eV": 7.42, "electron_affinity_hse06_eV": 4.81, "gap_at_face_eV": 0.44, "filled_surface_states_above_valence_top_eV": 0.89, "tensile_surface_stress_averaged_over_directions_N_per_m": -0.5, "outer_atoms_move_out_from_slab_middle_A": {"O": 0.53}, "moment_within_spheres_of_topmost_atoms_μB": {"V": 0.04}, "their_moment_within_spheres_in_the_crystal_μB": {"V": 0.76}}, "ground_state": {"method": "r²SCAN+U", "program": "dft", "energy_above_hull_meV_per_atom": 0, "magnetic_order": "ferromagnetic"}, "notes_on_the_results": {"notes": ["Relaxing moves O atoms by up to 1.9 Å, so the values are of a face that has rearranged, and may no longer end as it was cut.", "In HSE06 the crystal and the slab may have their open shells in different states, so its band edges are less sure.", "In the slab's middle, the orbitals that have a U started from the crystal's own filling. Near its faces they went on from a thinner slab's, which had started from that too. The free atoms were slightly shaken. Some or all of the outer V ions ended in another filling than the crystal's. The outer ions' other fillings weren't searched, and one may lie lower.", "Another cut of this face, which the learned potential puts about as low or lower, wasn't calculated to the end or failed a check.", "The remaining notes are on the crystal's structure and ground state.", "Another structure of this formula, a measured one (COD 1530411) in space group P2_1/c too but with its atoms arranged differently, lies 10 meV per atom above the crystal.", "The gap depends on the magnetic order: on the k-points of the final runs in r²SCAN+U, an order with opposed spins at +1.2 meV per V has a gap about 0.4 eV wider than the given order's."]}, "run_times": {"this_property": ["The learned potential PET-OMat, first guess at the structure, which DFT may not use (24 atoms): 16 s on 4 vCPUs (AMD EPYC).", "The learned potential PET-OMat, screening and relaxations of candidate slabs, 4 runs: from 2.5 min (at most 96 atoms, 1 face) to 5.6 min (at most 200 atoms, 1 face) on 16 vCPUs, summing to 16 min.", "r²SCAN+U relaxation in a fixed cell, 10 runs (spin-polarised): from 36 s (24 atoms, 40 k-points, 6 steps) to 14 min (120 atoms, 10 k-points, cell with vacuum, 8 steps) on 16 vCPUs (AMD EPYC), summing to 44 min.", "r²SCAN+U single point, 13 runs (spin-polarised): from 10 s (24 atoms, 50 k-points) to 7.7 min (120 atoms, 18 k-points, cell with vacuum) on 16 vCPUs (AMD EPYC), summing to 19 min.", "r²SCAN+U single point with band energies, 2 runs (spin-polarised, cell with vacuum): 2.5 min (48 atoms, 20 k-points, bands at 38 k-points) and 12 min (120 atoms, 18 k-points, bands at 22 k-points) on 16 vCPUs (AMD EPYC).", "r²SCAN+U single point with band energies (24 atoms, 24 k-points, bands at 1 k-point, spin-polarised): 36 s on 4 vCPUs (AMD EPYC).", "HSE06 single point with band energies (24 atoms, 24 k-points, bands at 3 k-points, spin-polarised): 78 s on 16 vCPUs (AMD EPYC).", "HSE06 single point (24 atoms, 9 k-points, spin-polarised, cell with vacuum): 8.1 min on 16 vCPUs (AMD EPYC).", "HSE06 single point (72 atoms, 8 k-points, spin-polarised, cell with vacuum): 6.7 h on 32 vCPUs (AMD EPYC).", "Together these used 243 vCPU-hours.", "These runs were for 4 cuts of its faces together."]}}